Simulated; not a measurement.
{"formula": "V3OF11", "space_group": "P2_1", "property": "relaxed structure and formation energy", "method": {"name": "r²SCAN+U+rVV10 (U = 1 eV on V)", "program": "dft", "known_error": "On oxides and halides with a U in our tests, it missed measured formation enthalpies by 0.03 eV per atom and volumes by 2% on average; but in 131 F-rich crystals, r²SCAN+rVV10, mostly without a U, made every volume smaller than the measured one, by 6% on average. Its competing phases and elements may have used any of our builds. Put on one zero, their energies agreed within 0.13 meV per atom in nine of ten, but about one magnetic run in fifty ended in another state."}, "notes": ["The energies of the metals with a U, and of O₂, F₂ and Cl₂, each have a shift that is fitted to measured formation enthalpies.", "In our tests on fluorides of Cr and Co, the method favoured the metal's higher valence by about 0.2 eV per metal atom, which bears on the energy above the hull.", "A label such as V1 counts that element's sites, in the structure's order.", "The formation energy is relative to V's fitted energy, O₂'s fitted energy and F₂'s fitted energy.", "In our tests on five chlorides and bromides, the gap in r²SCAN with a U was up to 1.5 eV too narrow. We have tested no fluoride, whose gap may be several eV too narrow.", "r²SCAN+U+rVV10 can choose the wrong magnetic order, or give one to a crystal that really has none.", "A U can give moments to a compound with one d electron that really has none, as it does the metal SrVO₃, and VO₂, whose ions really pair."], "caution": "Some of these results are doubtful; see the notes after them.", "values": {"formation_energy_eV_per_atom": -2.875, "energy_above_hull_meV_per_atom": 13, "band_gap_eV": 1.83, "gap_is_direct": false, "least_direct_gap_eV": 1.85, "density_g_per_cm3": 3.45, "volume_Å3_per_atom": 12.11, "magnetic_order": "antiferromagnetic", "kind_of_order_is_decided_in_this_method": false, "net_moment_μB_per_formula_unit": 0.0, "dimensions_of_bonding": 2, "is_polar": true, "nearest_neighbours_Å": {"V–O": 1.6, "V–F": 1.73}, "neighbours": {"V1": "1 O at 1.60 Å and 5 F (4 at 1.73 to 1.92 and 1 at 2.20 Å) [VOF₅ octahedron, uneven bonds, angles 78 to 103°]", "V2": "6 F (2 at 1.73, 2 at 1.92 and 2 at 1.93 Å) [VF₆ octahedron, uneven bonds]", "V3": "5 F at 1.73 to 1.97 Å and 1 O at 2.06 Å [VF₅O octahedron, uneven bonds, angles 83 to 97°]", "O": "2 V at 1.60 and 2.06 Å (145° apart)", "F1, F3, F5, F7, F9 and F11": "1 V at 1.73 to 1.74 Å", "F2, F4, F6 and F10": "2 V at 1.89 to 1.97 Å (137 to 149° apart)", "F8": "2 V at 1.82 and 2.20 Å (142° apart)"}, "shortest_distances_of_other_pairs_Å": {"V–V": 3.49}, "lowest_mixture_of_other_formulas": [{"formula": "VF4", "space_group": "P2_1/c", "share_of_atoms": 0.667, "formation_energy_eV_per_atom": -2.982}, {"formula": "VOF3", "space_group": "P2_1/c", "share_of_atoms": 0.333, "formation_energy_eV_per_atom": -2.7, "structure_is_from": "our own calculations"}], "energy_above_that_mixture_meV_per_atom": 13}, "structure": {"cell": {"a": 5.346, "b": 4.957, "c": 13.858, "beta": 98.51}, "sites": [["V", "2a", 0.0287, 0, 0.1619], ["V", "2a", 0.25, 0.4674, 0.5001], ["V", "2a", 0.4418, 0.986, 0.8317], ["O", "2a", 0.2281, 0.6666, 0.8677], ["F", "2a", 0.0675, 0.8424, 0.0531], ["F", "2a", 0.0664, 0.7767, 0.5344], ["F", "2a", 0.1123, 0.0848, 0.2836], ["F", "2a", 0.1197, 0.1803, 0.7987], ["F", "2a", 0.2266, 0.582, 0.3813], ["F", "2a", 0.2509, 0.2829, 0.1326], ["F", "2a", 0.2694, 0.3404, 0.6171], ["F", "2a", 0.3878, 0.7816, 0.2016], ["F", "2a", 0.3921, 0.8401, 0.7172], ["F", "2a", 0.4364, 0.1561, 0.4657], ["F", "2a", 0.4398, 0.0795, 0.9518]], "relaxed_in": "r²SCAN+U+rVV10 (U = 1 eV on V)", "before_relaxation": {"source": "a calculated one from the Materials Project", "space_group": "P2_1", "cell": {"a": 5.348, "b": 5.06, "c": 14.045, "beta": 99.42}, "sites": [["V", "2a", 0.0296, 0, 0.1631], ["V", "2a", 0.25, 0.4673, 0.5002], ["V", "2a", 0.4415, 0.9833, 0.8322], ["O", "2a", 0.2266, 0.6771, 0.8623], ["F", "2a", 0.0538, 0.8596, 0.0513], ["F", "2a", 0.0677, 0.7761, 0.5297], ["F", "2a", 0.124, 0.0682, 0.2854], ["F", "2a", 0.1251, 0.1859, 0.8026], ["F", "2a", 0.2167, 0.5655, 0.38], ["F", "2a", 0.2538, 0.2774, 0.1367], ["F", "2a", 0.2773, 0.3573, 0.6188], ["F", "2a", 0.3814, 0.7748, 0.1967], ["F", "2a", 0.3861, 0.8585, 0.7151], ["F", "2a", 0.4352, 0.1567, 0.4706], ["F", "2a", 0.4546, 0.0669, 0.9533]]}}, "notes_on_the_results": {"notes": ["DFT reaches this structure both by itself and after a learned potential has taken the relaxation's first steps. No distortion of lower symmetry was looked for, except any that an order of spins or orbitals brings, so the crystal may be unstable against one.", "The hull is built from a list of measured and predicted phases of these elements, in the same method. Most of those were relaxed by a learned potential and then loosely by DFT, which in a few left the potential's cell as it was. Where a further search of such a phase's structure and magnetic order ended lower and lowers the hull, that result counts.", "Through their 1 O and 5 F, V1 and V3 each share corners with 4 V (V–O/F–V 137 to 149°). Through its 6 F, V2 shares corners with 4 V (V–F–V 142°).", "The strongest bonds, judged by their lengths, form layers, and the shortest contact between those is F–F at 2.83 Å.", "Another structure of this formula, one from the Materials Project in space group Pc, lies 7 meV per atom below the crystal. That structure has a formation energy of −2.881 eV per atom and 12.1 Å³ per atom, and is listed with 30 atoms in its primitive cell. On its own mesh of k-points, that structure's gap is 2.0 eV in r²SCAN+U+rVV10 (a full calculation may find another magnetic order, and a gap that differs by about 1 eV).", "The magnetic order is undecided, since the lowest states are too close to rank with confidence.", "Occupations of the d shells' natural orbitals, out of 1 for each spin, with U = 1 eV on V: V1, majority 0.37, 0.33, 0.32, 0.29, 0.22 and minority 0.36, 0.32, 0.29, 0.28, 0.22; V2, majority 0.98, 0.32, 0.23, 0.22, 0.21 and minority 0.29, 0.21, 0.19, 0.18, 0.09; V3, majority 0.97, 0.33, 0.24, 0.23, 0.22 and minority 0.29, 0.22, 0.20, 0.18, 0.10.", "The electrons with a U may settle in several states, and this is the lowest that a search found in this cell.", "The band gap is indirect, from a point near k = (0.43, 0.25, −0.65) to Γ. The least direct gap lies at a point near k = (0.39, 0.33, 0.06). Here k is in the reciprocal axes of the conventional cell."]}, "run_times": {"relaxation_and_ground_state": ["The learned potential PET-OMat, first guess at the structure, which DFT may not use (30 atoms): 11 s on 4 vCPUs (Intel Xeon).", "r²SCAN+U+rVV10 single point, 27 runs: from 7 s (30 atoms, 32 k-points, light settings) to 54 s (60 atoms, 25 k-points, spin-polarised, light settings) on 16 vCPUs, summing to 13 min.", "r²SCAN+U+rVV10 search for the lowest filling of the orbitals, 2 runs (30 atoms, 9 k-points, spin-polarised, light settings): 2.9 to 7.6 min each on 4 vCPUs (Intel Xeon).", "r²SCAN+U+rVV10 search for the lowest filling of the orbitals (30 atoms, 9 k-points, spin-polarised, light settings): 14 s on 16 vCPUs (AMD EPYC).", "r²SCAN+U+rVV10 relaxation, 6 runs (30 atoms, spin-polarised): from 22 s (18 k-points, 7 steps) to 2.7 min (112 k-points, 6 steps) on 16 vCPUs, summing to 6.6 min.", "r²SCAN+U+rVV10 single point with band energies, 2 runs (30 atoms, 112 k-points, spin-polarised): 59 s (bands at 108 k-points) and 1.7 min (bands at 68 k-points) on 16 vCPUs.", "Together these used 6.6 vCPU-hours."]}}